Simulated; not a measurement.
{"fragment": "Ir(cyclo[C(CHCH3)CHCHCHCH])(cod)", "formula": "IrC15H20", "abbreviations": {"cod": "1,5-cyclooctadiene, C8H12"}, "face": "IrSi(011)", "about": "Part of a network of reactions for the thermal atomic layer deposition of IrSi on itself. The slab was cut from the crystal at rev-vdW-DF2's lattice (a = 5.556, b = 3.295, c = 6.265 Å), and is 7.4 Å thick, with its lowest 50% of atoms held and Si outermost. In rev-vdW-DF2 it had the lowest surface energy, by only 1 to 3%, of 38 endings of 9 low-index faces that aren't polar, each in its smallest cell, at chemical potentials midway between those of the film's equilibria with its two neighbouring solids. In rev-vdW-DF2's tests of this slab with Cl, CO and an adatom, a finer k-mesh than the energies' moved an energy of adsorption by up to 0.03 eV (1.6%), and more held layers by 0.07 eV (4.1%), where the percentages are of those energies' mean size.", "method": "Plane-wave PAW DFT. rev-vdW-DF2 made the structures and vibrations, from starts that learned potentials proposed, and r²SCAN+rVV10, optB88-vdW and RPBE are single points on those structures. optB88-vdW is close kin to rev-vdW-DF2, so their agreement shows little, and RPBE has no dispersion, so it binds large fragments too weakly. A star marks what is adsorbed. Each fragment is alone in its cell on a clean face, where a film that grows is crowded and rough. Energies are electronic, with no zero-point energy unless they say so. The slab is Ir48Si48, with its lowest 48 atoms held, in a cell of 1.57 nm² by 25 Å, with a dipole correction. Its k-mesh is 2×2 shifted for structures and 2×2 shifted for energies, which are extrapolated from a Gaussian smearing of 0.2 eV. Each energy had a search for lower electronic states. rev-vdW-DF2's also tested for a magnet, and the other methods have spin only where it found one. Free molecules and solids were relaxed in rev-vdW-DF2 too, in cells and meshes of their own, and each method has one cutoff for them and the slab. Atoms count as bonded within 1.22 times the sum of their covalent radii plus 0.1 Å, and hollows of different stacking aren't told apart. Wavenumbers are with the slab held still, so by the reduced mass the stretch of a bond to one of its atoms is too low, by up to about half where that atom is much the lighter.", "search": "The learned potential PET-MAD relaxed 112 starts, which were made by docking it at random sites. It then tried 96 changes to the lowest. Another learned potential relaxed 144 more starts. DFT relaxed 4 of the proposed structures.", "known_errors": ["Against 9 binding energies of H, O and small molecules on Ru, Rh and Ir, derived from measurements, the mean absolute error was 0.33 eV (29% of the mean size) in rev-vdW-DF2, 0.49 (43%) in r²SCAN+rVV10, 0.33 (29%) in optB88-vdW and 0.29 (25%) in RPBE. In rev-vdW-DF2, all of them were too strong. RPBE's error is mostly that of NH₃ and two alkanes, which it binds too weakly or not at all. In rev-vdW-DF2, 7 differences between them of over 0.2 eV (0.61 on average) were 25% off, and 100% had the right sign. So rev-vdW-DF2 missed our pass mark (0.2 eV and 25%, with differences under 50% off and 85% right in sign). Trends between faces are barely tested. No measured case had a halogen, a precursor or a large ligand, or was on Mo or a compound.", "In all 26 whole reactions that were checked against tabulated enthalpies (of metal halides, carbonyls and RuO₄), all four methods put the way from the gaseous precursor to the film too far uphill, by a mean 1.6 to 1.9 eV a molecule (47% to 57% of the mean size). Their spread doesn't show this error, and how it's shared among the steps is unknown.", "A random 75 early fragments were searched again, about three times as hard and from another seed. In rev-vdW-DF2 that found a state over 0.1 eV lower (3% of a mean formation energy) in 6 of them, by at most 0.8 eV. The larger ones among them had had about 50 to 65 starts on PET-MAD, where later ones have 112."], "first_starts_that_became_something_else_on_PET-MAD": {"Ir(cyclo[CCH2CH2CHCHCH2CH2CH])(cyclo[C(CHCH3)CHCHCHCH])* + H*": 2, "Ir(cyclo[C(CHCH3)CCHCHCH])(cod)* + H*": 2, "IrH(cyclo[CH2CH2CHCHCH2CHCHCH])(cyclo[C(CHCH3)CHCHCHCH])*": 1}, "formation_energy_eV": {"reaction": "Ir(solid) + 15 CH4(g) → Ir(cyclo[C(CHCH3)CHCHCHCH])(cod)* + 20 H2(g)", "rev-vdW-DF2": 13.25, "r²SCAN+rVV10": 14.61, "optB88-vdW": 13.27, "RPBE": 18.14, "range": "4.89 eV, 33% of their mean size (1.36 eV without RPBE)", "signs": "agree"}, "in_rev-vdW-DF2": {"bonded": "Ir to 2 Ir and 2 Si; C to 1 Si; C to 1 Ir", "bonds_to_the_slab_Å": {"Ir1–Si(s)": [2.4, 2.49], "Ir1–Ir(s)": [2.89, 2.96], "C6–Si(s)": [1.92], "C9–Ir(s)": [2.19]}, "own_bonds_Å": {"C2–C6": 1.54, "C6–C8": 1.48, "C8–C9": 1.49, "C9–C11": 1.48, "Ir1–C13": 2.32, "C11–C13": 1.42, "C8–C15": 1.36, "C13–C15": 1.47, "Ir1–C17": 2.18, "Ir1–C19": 2.19, "C17–C19": 1.42, "C19–C21": 1.52, "C21–C24": 1.55, "Ir1–C27": 2.23, "C24–C27": 1.52, "Ir1–C29": 2.41, "C27–C29": 1.41, "C29–C31": 1.51, "C17–C34": 1.51, "C31–C34": 1.54}, "bader_charge_e": -0.9, "bader_charges_e": {"Ir1": -0.08, "C2": 0.03, "C6": -0.57, "C8": -0.03, "C9": -0.11, "C11": -0.09, "C13": -0.08, "C15": -0.05, "C17": -0.08, "C19": -0.08, "C21": 0.05, "C24": 0.05, "C27": -0.08, "C29": -0.15, "C31": 0.04, "C34": 0.04}, "work_function_eV": {"clean": 4.95, "with_it": 3.91}, "d_band_centre_of_the_bonded_atoms_when_clean_eV": -2.1, "largest_move_of_a_slab_atom_Å": 0.26, "poses_and_their_eV_above_it_on_the_structures_mesh": [["Ir to 2 Ir and 2 Si; C to 1 Si; C to 1 Ir", 0.0], ["Ir to 2 Ir and 2 Si; C to 1 Si; C to 1 Ir (×2)", 0.05], ["Ir to 2 Ir and 2 Si; C to 1 Si; C to 1 Ir and 1 Si; C to 1 Ir", 0.3]], "structure_Å": "Ir1 0.00 0.00 1.75; C2 -4.80 -4.27 2.61; H3 -5.49 -3.56 2.13; H4 -5.18 -5.28 2.39; H5 -4.85 -4.11 3.70; C6 -3.36 -4.09 2.10; H7 -2.70 -4.84 2.58; C8 -2.84 -2.72 2.32; C9 -3.30 -1.58 1.47; H10 -4.39 -1.42 1.47; C11 -2.60 -0.40 2.01; H12 -2.97 0.62 1.88; C13 -1.73 -0.83 3.05; H14 -1.59 -0.24 3.95; C15 -1.89 -2.28 3.18; H16 -1.33 -2.90 3.88; C17 2.03 -0.46 2.39; H18 2.44 -1.23 1.73; C19 1.13 -0.90 3.40; H20 0.92 -1.98 3.40; C21 0.99 -0.21 4.74; H22 2.01 0.05 5.10; H23 0.59 -0.92 5.48; C24 0.10 1.06 4.73; H25 -0.84 0.86 5.27; H26 0.58 1.88 5.29; C27 -0.22 1.57 3.33; H28 -1.22 1.99 3.21; C29 0.80 2.13 2.53; H30 0.50 3.02 1.95; C31 2.25 2.05 2.94; H32 2.31 2.20 4.03; H33 2.80 2.89 2.49; C34 2.94 0.74 2.53; H35 3.76 0.50 3.23; H36 3.43 0.90 1.55; Ir(s) 1.21 -0.44 -0.91; Ir(s) -1.41 0.52 -0.71; Si(s) 0.59 1.71 0.04; Si(s) -0.59 -1.71 0.17; Si(s) -3.21 -4.32 0.20; Ir(s) -2.95 -1.97 -0.66"}, "doubts": ["Some of these results are doubtful; see the notes after them."], "notes_on_the_results": {"doubts": ["In DFT 1 of its 4 starts didn't stay whole, and the lowest of those became Ir(cod)* + cyclo[C(CHCH3)CHCHCHCH]*, so this minimum may be a high and short-lived one, whose energy is no guide to how strongly the face binds it."]}, "run_times": ["a search for a fragment's poses with the learned potential PET-MAD (132 atoms): 2,065 s on 16 vCPUs (Intel Xeon).", "relaxations with a learned potential, and not DFT (132 atoms): 17 s on one shared H100.", "rev-vdW-DF2 relaxation of a slab, 5 runs (96 to 132 atoms): 55 to 1,518 s each on 16 vCPUs (AMD EPYC, Intel Xeon).", "rev-vdW-DF2 single point on a slab, with a search for lower electronic states, 4 runs (96 to 132 atoms): 29 to 601 s each on 16 vCPUs (AMD EPYC).", "r²SCAN+rVV10 single point on a slab, with a search for lower electronic states, 2 runs (96 to 132 atoms): 116 to 164 s each on 16 vCPUs (AMD EPYC).", "optB88-vdW single point on a slab, with a search for lower electronic states, 2 runs (96 to 132 atoms): 31 to 38 s each on 16 vCPUs (AMD EPYC).", "RPBE single point on a slab, with a search for lower electronic states, 2 runs (96 to 132 atoms): 21 to 32 s each on 16 vCPUs (AMD EPYC).", "rev-vdW-DF2 force constants of an adsorbate by finite differences in the DFT code, 6 runs (132 atoms): 722 to 1,513 s each on 16 vCPUs (AMD EPYC, Intel Xeon)."]}